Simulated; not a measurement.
{"formula": "WNi6Sb", "space_group": "Pmm2", "property": "relaxed structure and formation energy", "method": {"name": "r²SCAN", "program": "dft", "known_error": "On alloys and other crystals with few anions or none in our tests, it missed measured formation enthalpies by 0.05 eV per atom and volumes by 1.5% on average. Its competing phases and elements may have used any of our builds. Put on one zero, their energies agreed within 0.13 meV per atom in nine of ten, but about one magnetic run in fifty ended in another state."}, "notes": ["A learned potential took the relaxation's first steps, and DFT finished it. No distortion of lower symmetry was looked for, except any that an order of spins or orbitals brings, so the crystal may be unstable against one.", "The values with spin–orbit coupling rest on a further run, with no atom moved. All the others leave it out.", "The hull is built from a list of measured and predicted phases of these elements, in the same method. Most of those were relaxed by a learned potential and then loosely by DFT, which in a few left the potential's cell as it was.", "In our tests the cohesive energies of 22 transition metals missed by 0.4 eV per atom on average, and a compound carries its elements' errors in proportion.", "The states at the Fermi level are averaged over about 0.1 eV.", "A label such as Ni1 counts that element's sites, in the structure's order.", "The formation energy is relative to bcc W, ferromagnetic fcc Ni and rhombohedral Sb.", "Our list of phases has no other structure of this formula, so none was compared."], "values": {"formation_energy_eV_per_atom": -0.039, "energy_above_hull_meV_per_atom": 63, "cohesive_energy_eV_per_atom": 4.84, "band_gap_eV": 0.0, "states_at_fermi_level_per_eV_per_atom": 0.66, "unenhanced_sommerfeld_coefficient_mJ_per_K2_per_mol_of_atoms": 1.56, "density_g_per_cm3": 11.36, "volume_Å3_per_atom": 12.02, "magnetic_order": "none", "formation_energy_with_spin_orbit_eV_per_atom": -0.035, "band_gap_with_spin_orbit_eV": 0.0, "states_at_fermi_level_with_spin_orbit_per_eV_per_atom": 0.63, "dimensions_of_bonding": 3, "is_polar": true, "nearest_neighbours_Å": {"Ni–Ni": 2.47, "W–Ni": 2.53, "Ni–Sb": 2.56}, "neighbours": {"W": "12 Ni at 2.53 to 2.59 Å [anticuboctahedron]", "Ni1": "8 Ni (2 at 2.51, 4 at 2.59 and 2 at 2.64 Å), 2 W at 2.56 Å and 2 Sb at 2.60 Å [anticuboctahedron]", "Ni2": "8 Ni (2 at 2.53, 2 at 2.56 and 4 at 2.59 Å), 2 Sb at 2.56 Å and 2 W at 2.57 Å [anticuboctahedron]", "Ni3": "8 Ni at 2.51 to 2.64 Å, 2 W at 2.53 and 2.59 Å and 2 Sb at 2.61 Å [anticuboctahedron]", "Ni4": "8 Ni at 2.47 to 2.64 Å, 2 W at 2.56 Å and 2 Sb at 2.58 and 2.59 Å [anticuboctahedron]", "Sb": "12 Ni at 2.56 to 2.61 Å [anticuboctahedron]"}, "shortest_distances_of_other_pairs_Å": {"W–Sb": 3.62}, "lowest_mixture_of_other_formulas": [{"formula": "WNi4", "space_group": "I4/m", "share_of_atoms": 0.625, "formation_energy_eV_per_atom": -0.061, "structure_is_from": "the Materials Project"}, {"formula": "NiSb", "space_group": "P6_3/mmc", "share_of_atoms": 0.25, "formation_energy_eV_per_atom": -0.255, "structure_is_from": "the Materials Project"}, {"formula": "Ni", "share_of_atoms": 0.125}], "energy_above_that_mixture_meV_per_atom": 63}, "structure": {"cell": {"a": 4.228, "b": 5.112, "c": 4.449}, "sites": [["W", "1a", 0, 0, 0], ["Ni", "1b", 0, 0.5, 0.0105], ["Ni", "1c", 0.5, 0, 0.6732], ["Ni", "2g", 0, 0.2462, 0.4924], ["Ni", "2h", 0.5, 0.242, 0.1694], ["Sb", "1d", 0.5, 0.5, 0.6718]], "relaxed_in": "r²SCAN", "before_relaxation": {"source": "a calculated one from the Open Quantum Materials Database", "space_group": "Pmm2", "cell": {"a": 4.255, "b": 5.15, "c": 4.498}, "sites": [["W", "1a", 0, 0, 0], ["Ni", "1b", 0, 0.5, 0.0115], ["Ni", "1c", 0.5, 0, 0.6731], ["Ni", "2g", 0, 0.2459, 0.4928], ["Ni", "2h", 0.5, 0.2412, 0.1702], ["Sb", "1d", 0.5, 0.5, 0.673]]}}, "notes_on_the_results": {"notes": ["No lower state came from starting with parallel or opposed spins."]}, "run_times": {"relaxation_and_ground_state": ["The learned potential PET-OMat, first guess at the structure, which DFT may not use (8 atoms): 9 s on 4 vCPUs (AMD EPYC).", "r²SCAN single point, 10 runs (8 atoms): from 14 s (336 k-points, light settings) to 38 s (896 k-points) on 4 vCPUs (AMD EPYC), summing to 4.4 min.", "r²SCAN single point (16 atoms, 168 k-points, spin-polarised, light settings): 19 s on 16 vCPUs (AMD EPYC).", "r²SCAN relaxation (8 atoms, 360 k-points, 5 steps): 12 s on 16 vCPUs (AMD EPYC).", "r²SCAN single point with band energies (8 atoms, 490 k-points, bands at 360 k-points): 19 s on 16 vCPUs (AMD EPYC).", "r²SCAN single point with density of states (8 atoms, 216 k-points, 1,728-point k-mesh for the density of states): 38 s on 4 vCPUs (AMD EPYC).", "r²SCAN+SOC single point with density of states (8 atoms, 216 k-points, 1,728-point k-mesh for the density of states): 39 s on 16 vCPUs (AMD EPYC).", "Together these used 45 vCPU-minutes."]}}